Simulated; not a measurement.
{"material": "Au(001) on Li₂CO₃(001) (zabuyelite structure)", "family": "metal films on oxides and halides", "design": {"metal": "Au(001)", "substrate": "Li2CO3(001)"}, "interface": "Au(001) on Li₂CO₃(001) (zabuyelite structure)", "metal_structure": "fcc", "model": "A clean film on a clean face, at 0 K. It is strained to a common cell with at least six of its atoms to a layer, and never to a smaller one or a multiple of that, even where the two lattices match, so it usually meets the face at many different sites. The work of adhesion is the work to part them, or twice the metal's surface energy if that is less. The contact angle follows from it by the Young–Dupré equation.", "method": "r²SCAN+rVV10 with PAW at 450 eV, in the DFT code. The learned potential PET-MAD searched for the face's reconstruction and the film's placing, and DFT relaxed the lowest that it found, with the ceramic's lower half held and the film's outer layers rigid. There is no dipole correction. Each material's crystal and surface energy, and an insulator's band edges, were calculated once beforehand, and aren't among this design's timed runs.", "check_against_measurements": {"summary": "The work of adhesion was compared with published wetting, mostly read at second hand (Harding 1970, Ogino 1973, Li 1992, Gladkikh 2015, and others). Nearly all is of liquid drops, whose works were divided by 0.78, the median ratio of the liquids' measured tensions to the calculated surface energies. On 46 pairs, changes were 0.73 J/m² off, against 0.84 for predicting none, but changes of substrate alone were no better than predicting none, and Fe, Co and Ni on silica came out about 1 J/m² too low. So the least change is supported only for a change of metal. A single contact angle, fitted to all pairs, does better, at 0.60. Pairs that reacted in the laboratory were left out, though some are allowed here, such as Ti on MgO. The angle was not scored, and the height and the barrier are unchecked. Three pairs that were found later, on Y₂O₃ and BaTiO₃, were missed by 0.4 to 0.6 J/m², and leave those figures nearly as they are. Only 16 of the listed crystals were compared, so the rest are unchecked, as are films of Sb, Bi and compounds.", "properties": {"work of adhesion": {"bar": "missed, with an error in a change of 0.73 J/m² where at most 0.45 was allowed, and 73% of signs right where 80% were needed", "least_change_taken_as_resolved": "0.8 J/m²"}}, "failed": {"a work of adhesion's change between two substrates": "an error in a change of 0.68 J/m², against a bar of 0.45 and 0.60 for predicting no change"}}, "caution": "Some of these results are doubtful; see the notes after them.", "work_of_adhesion_J_per_m2": 0.43, "work_to_part_J_per_m2": 0.43, "work_to_part_before_sides_relax_J_per_m2": 0.44, "work_to_part_by_PET_MAD_J_per_m2": 0.14, "given_back_as_sides_relax_J_per_m2": {"film": 0.0, "ceramic": 0.01}, "contact_angle_degrees": 134, "metal_surface_energy_J_per_m2": 1.39, "ceramic_surface_energy_mean_of_both_faces_J_per_m2": 0.36, "first_layer_above_highest_ceramic_atom_angstrom": 2.72, "first_layer_to_nearest_ceramic_atom": {"Au–Li": {"least_angstrom": 2.93, "mean_angstrom": 3.32, "film_atoms": 12, "film_atoms_near_the_least": 5, "near_means_within_angstrom": 0.35}, "Au–O": {"least_angstrom": 2.76, "mean_angstrom": 3.25, "film_atoms": 12, "film_atoms_near_the_least": 3, "near_means_within_angstrom": 0.35}, "Au–C": {"least_angstrom": 3.29, "mean_angstrom": 3.58, "film_atoms": 12, "film_atoms_near_the_least": 7, "near_means_within_angstrom": 0.35}}, "in_the_top_angstrom_of_a_cell_of_the_bare_face": "3 O, 2 Li and 1 C", "area_angstrom2": 103.0, "film_principal_strains": [0.013, 0.0082], "angle_as_laid_between_film_shortest_in_plane_bond_and_face_shortest_repeat_degrees": 14.0, "k_mesh": [3, 2, 1], "electron_barrier_with_HSE06_edges_eV": 4.25, "ceramic_HSE06_gap_on_its_mesh_eV": 7.21, "barrier_range_over_the_middle_atoms_eV": 0.12, "barrier_definition": "The bulk's HSE06 conduction edge, lined up on the electrostatic potential at the slab's middle atoms, less the slab's r²SCAN+rVV10 Fermi level. The range is the span of those atoms' line-ups. That span is between single sites of a thin, relaxed slab, and isn't the mean's error. In 173 test designs the innermost atoms alone moved the mean by at most about 0.25 eV.", "bulk_HSE06_and_r2SCAN_edges_seconds_on_16_CPUs": 14, "crystals": ["Li₂CO₃ is indexed in C2/c, with a = 8.307 Å, b = 4.961 Å, c = 6.047 Å, β = 114.2°, as DFT relaxed it. It started from the Crystallography Open Database's entry 9009642, which PET-MAD relaxed first."], "structure_relaxed_by_PET_MAD": {"cell_angstrom": [[7.132, 4.259, 0.0], [-9.925, 8.518, 0.0], [0.0, 0.0, 28.842]], "elements": ["Li", "Li", "Li", "Li", "Li", "O", "O", "O", "O", "O", "C", "C", "C", "C", "C", "O", "O", "O", "O", "O", "O", "O", "O", "O", "O", "Li", "Li", "Li", "Li", "Li", "Li", "Li", "Li", "Li", "Li", "O", "O", "O", "O", "O", "C", "C", "C", "C", "C", "O", "O", "O", "O", "O", "O", "O", "O", "O", "O", "Li", "Li", "Li", "Li", "Li", "Li", "Li", "Li", "Li", "Li", "O", "O", "O", "O", "O", "C", "C", "C", "C", "C", "O", "O", "O", "O", "O", "O", "O", "O", "O", "O", "Li", "Li", "Li", "Li", "Li", "Li", "Li", "Li", "Li", "Li", "O", "O", "O", "O", "O", "C", "C", "C", "C", "C", "O", "O", "O", "O", "O", "O", "O", "O", "O", "O", "Li", "Li", "Li", "Li", "Li", "Au", "Au", "Au", "Au", "Au", "Au", "Au", "Au", "Au", "Au", "Au", "Au", "Au", "Au", "Au", "Au", "Au", "Au", "Au", "Au", "Au", "Au", "Au", "Au", "Au", "Au", "Au", "Au", "Au", "Au", "Au", "Au", "Au", "Au", "Au", "Au", "Au", "Au", "Au", "Au", "Au", "Au", "Au", "Au", "Au", "Au", "Au", "Au"], "positions_angstrom": [[-1.909, 10.845, 5.521], [0.635, 6.586, 5.521], [-4.203, 6.586, 5.521], [3.178, 2.327, 5.521], [-1.66, 2.327, 5.521], [-2.585, 12.568, 5.5], [-0.042, 8.308, 5.5], [-4.88, 8.308, 5.5], [2.502, 4.049, 5.5], [-2.336, 4.049, 5.5], [-4.296, 9.418, 5.733], [-1.753, 5.158, 5.733], [0.542, 9.418, 5.733], [0.791, 0.899, 5.733], [3.085, 5.158, 5.733], [-7.231, 6.263, 5.687], [2.445, 6.263, 5.687], [-2.393, 6.263, 5.687], [-4.937, 10.522, 5.687], [0.15, 2.003, 5.687], [-3.03, 9.427, 6.04], [-0.486, 5.168, 6.04], [-5.324, 5.168, 6.04], [-7.868, 9.427, 6.04], [4.352, 5.168, 6.04], [-6.618, 7.97, 6.153], [-4.075, 3.711, 6.153], [-1.78, 7.97, 6.153], [5.601, 3.711, 6.153], [0.763, 3.711, 6.153], [-2.769, 9.59, 8.017], [-0.225, 5.33, 8.017], [-5.063, 5.33, 8.017], [-7.607, 9.59, 8.017], [4.613, 5.33, 8.017], [-6.335, 8.151, 8.146], [-3.791, 3.892, 8.146], [-1.497, 8.151, 8.146], [5.884, 3.892, 8.146], [1.046, 3.892, 8.146], [-2.791, 12.398, 8.468], [-0.247, 8.139, 8.468], [-5.085, 8.139, 8.468], [2.296, 3.88, 8.468], [-2.542, 3.88, 8.468], [-2.132, 11.307, 8.451], [0.411, 7.048, 8.451], [-4.427, 7.048, 8.451], [2.955, 2.788, 8.451], [-1.883, 2.788, 8.451], [-4.503, 9.242, 8.811], [-1.959, 4.982, 8.811], [0.335, 9.242, 8.811], [0.584, 0.723, 8.811], [2.879, 4.982, 8.811], [-7.464, 6.793, 8.936], [2.212, 6.793, 8.936], [-2.626, 6.793, 8.936], [-5.169, 11.053, 8.936], [-0.082, 2.534, 8.936], [-4.143, 9.414, 10.785], [-1.598, 5.154, 10.777], [0.699, 9.408, 10.775], [0.948, 0.892, 10.772], [3.24, 5.152, 10.786], [-7.101, 6.96, 10.906], [2.568, 6.964, 10.913], [-2.264, 6.965, 10.909], [-4.814, 11.227, 10.911], [0.284, 2.703, 10.903], [-6.518, 8.064, 11.248], [-3.976, 3.807, 11.248], [-1.68, 8.066, 11.252], [5.702, 3.808, 11.249], [0.863, 3.806, 11.253], [-2.334, 9.159, 11.25], [0.207, 4.896, 11.245], [-4.627, 4.901, 11.242], [-7.172, 9.156, 11.236], [5.051, 4.903, 11.25], [-2.975, 12.312, 11.577], [-0.434, 8.056, 11.591], [-5.275, 8.054, 11.595], [2.106, 3.796, 11.604], [-2.729, 3.795, 11.582], [-1.704, 10.87, 11.703], [0.831, 6.605, 11.719], [-4.002, 6.611, 11.712], [3.373, 2.347, 11.717], [-1.452, 2.358, 11.699], [-2.676, 12.499, 13.585], [-0.13, 8.243, 13.605], [-4.977, 8.248, 13.602], [2.41, 3.985, 13.621], [-2.435, 3.993, 13.591], [-1.424, 11.045, 13.701], [1.108, 6.768, 13.714], [-3.722, 6.78, 13.706], [3.654, 2.508, 13.709], [-1.169, 2.538, 13.696], [-7.303, 6.8, 14.027], [2.373, 6.8, 14.004], [-2.458, 6.795, 14.008], [-5.002, 11.056, 13.991], [0.084, 2.534, 14.025], [-4.342, 9.962, 14.026], [-1.806, 5.697, 14.046], [-6.652, 5.702, 14.074], [0.728, 1.432, 14.05], [3.033, 5.706, 14.045], [-6.722, 7.914, 14.283], [-4.186, 3.662, 14.224], [-1.876, 7.906, 14.245], [5.498, 3.656, 14.203], [0.673, 3.637, 14.31], [-2.541, 9.637, 14.304], [-0.003, 5.38, 14.373], [-4.844, 5.401, 14.339], [-7.39, 9.658, 14.373], [4.841, 5.389, 14.271], [8.308, 7.409, 17.165], [7.558, 4.561, 17.181], [5.444, 8.104, 17.194], [4.729, 5.285, 17.226], [11.146, 6.713, 17.2], [3.341, 11.671, 17.184], [2.616, 8.834, 17.204], [9.028, 10.247, 17.209], [0.503, 12.379, 17.16], [-0.23, 9.524, 17.174], [6.191, 10.946, 17.186], [4.063, 14.508, 17.194], [10.065, 8.462, 19.232], [9.353, 5.625, 19.203], [7.232, 9.179, 19.219], [6.529, 6.349, 19.221], [5.795, 3.502, 19.24], [5.117, 12.736, 19.221], [4.394, 9.9, 19.22], [3.669, 7.057, 19.245], [2.265, 13.438, 19.216], [1.545, 10.607, 19.215], [0.821, 7.765, 19.222], [-1.281, 11.314, 19.206], [8.293, 7.412, 21.292], [7.57, 4.572, 21.292], [5.45, 8.122, 21.292], [4.727, 5.282, 21.292], [11.136, 6.702, 21.292], [3.33, 11.671, 21.292], [2.607, 8.832, 21.292], [9.016, 10.251, 21.292], [0.488, 12.381, 21.292], [-0.236, 9.541, 21.292], [6.173, 10.961, 21.292], [4.054, 14.51, 21.292], [10.076, 8.477, 23.342], [9.353, 5.637, 23.342], [7.233, 9.186, 23.342], [6.51, 6.347, 23.342], [5.786, 3.508, 23.342], [5.114, 12.736, 23.342], [4.39, 9.896, 23.342], [3.667, 7.057, 23.342], [2.271, 13.446, 23.342], [1.547, 10.606, 23.342], [0.824, 7.767, 23.342], [-1.296, 11.316, 23.342]]}, "structure_relaxed_by_DFT": {"cell_angstrom": [[7.132, 4.259, 0.0], [-9.925, 8.518, 0.0], [0.0, 0.0, 28.842]], "elements": ["Li", "Li", "Li", "Li", "Li", "O", "O", "O", "O", "O", "C", "C", "C", "C", "C", "O", "O", "O", "O", "O", "O", "O", "O", "O", "O", "Li", "Li", "Li", "Li", "Li", "Li", "Li", "Li", "Li", "Li", "O", "O", "O", "O", "O", "C", "C", "C", "C", "C", "O", "O", "O", "O", "O", "O", "O", "O", "O", "O", "Li", "Li", "Li", "Li", "Li", "Li", "Li", "Li", "Li", "Li", "O", "O", "O", "O", "O", "C", "C", "C", "C", "C", "O", "O", "O", "O", "O", "O", "O", "O", "O", "O", "Li", "Li", "Li", "Li", "Li", "Li", "Li", "Li", "Li", "Li", "O", "O", "O", "O", "O", "C", "C", "C", "C", "C", "O", "O", "O", "O", "O", "O", "O", "O", "O", "O", "Li", "Li", "Li", "Li", "Li", "Au", "Au", "Au", "Au", "Au", "Au", "Au", "Au", "Au", "Au", "Au", "Au", "Au", "Au", "Au", "Au", "Au", "Au", "Au", "Au", "Au", "Au", "Au", "Au", "Au", "Au", "Au", "Au", "Au", "Au", "Au", "Au", "Au", "Au", "Au", "Au", "Au", "Au", "Au", "Au", "Au", "Au", "Au", "Au", "Au", "Au", "Au", "Au"], "positions_angstrom": [[-1.909, 10.845, 5.521], [0.635, 6.586, 5.521], [-4.203, 6.586, 5.521], [3.178, 2.327, 5.521], [-1.66, 2.327, 5.521], [-2.585, 12.568, 5.5], [-0.042, 8.308, 5.5], [-4.88, 8.308, 5.5], [2.502, 4.049, 5.5], [-2.336, 4.049, 5.5], [-4.296, 9.418, 5.733], [-1.753, 5.158, 5.733], [0.542, 9.418, 5.733], [0.791, 0.899, 5.733], [3.085, 5.158, 5.733], [-7.231, 6.263, 5.687], [2.445, 6.263, 5.687], [-2.393, 6.263, 5.687], [-4.937, 10.522, 5.687], [0.15, 2.003, 5.687], [-3.03, 9.427, 6.04], [-0.486, 5.168, 6.04], [-5.324, 5.168, 6.04], [-7.868, 9.427, 6.04], [4.352, 5.168, 6.04], [-6.618, 7.97, 6.153], [-4.075, 3.711, 6.153], [-1.78, 7.97, 6.153], [5.601, 3.711, 6.153], [0.763, 3.711, 6.153], [-2.769, 9.59, 8.017], [-0.225, 5.33, 8.017], [-5.063, 5.33, 8.017], [-7.607, 9.59, 8.017], [4.613, 5.33, 8.017], [-6.335, 8.151, 8.146], [-3.791, 3.892, 8.146], [-1.497, 8.151, 8.146], [5.884, 3.892, 8.146], [1.046, 3.892, 8.146], [-2.791, 12.398, 8.468], [-0.247, 8.139, 8.468], [-5.085, 8.139, 8.468], [2.296, 3.88, 8.468], [-2.542, 3.88, 8.468], [-2.132, 11.307, 8.451], [0.411, 7.048, 8.451], [-4.427, 7.048, 8.451], [2.955, 2.788, 8.451], [-1.883, 2.788, 8.451], [-4.503, 9.242, 8.811], [-1.959, 4.982, 8.811], [0.335, 9.242, 8.811], [0.584, 0.723, 8.811], [2.879, 4.982, 8.811], [-7.464, 6.793, 8.936], [2.212, 6.793, 8.936], [-2.626, 6.793, 8.936], [-5.169, 11.053, 8.936], [-0.082, 2.534, 8.936], [-4.138, 9.398, 10.786], [-1.59, 5.14, 10.773], [0.709, 9.392, 10.766], [0.956, 0.877, 10.766], [3.245, 5.136, 10.783], [-7.087, 6.945, 10.919], [2.575, 6.95, 10.928], [-2.253, 6.952, 10.926], [-4.811, 11.211, 10.932], [0.297, 2.688, 10.916], [-6.515, 8.048, 11.279], [-3.972, 3.793, 11.268], [-1.675, 8.055, 11.279], [5.702, 3.794, 11.27], [0.868, 3.79, 11.279], [-2.338, 9.143, 11.305], [0.205, 4.878, 11.294], [-4.626, 4.886, 11.279], [-7.177, 9.136, 11.293], [5.047, 4.887, 11.293], [-2.968, 12.3, 11.583], [-0.423, 8.048, 11.606], [-5.269, 8.041, 11.626], [2.114, 3.783, 11.629], [-2.721, 3.782, 11.595], [-1.69, 10.86, 11.723], [0.841, 6.592, 11.749], [-3.988, 6.599, 11.742], [3.381, 2.331, 11.758], [-1.439, 2.346, 11.719], [-2.675, 12.517, 13.562], [-0.124, 8.254, 13.595], [-4.975, 8.26, 13.614], [2.413, 3.998, 13.619], [-2.434, 4.005, 13.578], [-1.412, 11.075, 13.722], [1.11, 6.783, 13.748], [-3.715, 6.793, 13.74], [3.654, 2.519, 13.759], [-1.155, 2.562, 13.714], [-7.301, 6.812, 14.086], [2.375, 6.814, 14.041], [-2.45, 6.801, 14.046], [-4.997, 11.066, 14.03], [0.092, 2.543, 14.07], [-4.344, 9.968, 14.087], [-1.809, 5.696, 14.106], [-6.664, 5.705, 14.151], [0.724, 1.434, 14.108], [3.032, 5.717, 14.095], [-6.712, 7.919, 14.371], [-4.18, 3.676, 14.256], [-1.861, 7.912, 14.271], [5.509, 3.669, 14.217], [0.685, 3.641, 14.376], [-2.53, 9.649, 14.313], [0.002, 5.394, 14.435], [-4.84, 5.414, 14.378], [-7.387, 9.67, 14.447], [4.849, 5.404, 14.284], [8.303, 7.411, 17.14], [7.55, 4.551, 17.145], [5.435, 8.103, 17.166], [4.719, 5.28, 17.205], [11.132, 6.708, 17.183], [3.332, 11.661, 17.167], [2.609, 8.826, 17.178], [9.01, 10.244, 17.191], [0.498, 12.388, 17.127], [-0.242, 9.513, 17.154], [6.185, 10.937, 17.162], [4.052, 14.502, 17.179], [10.063, 8.46, 19.171], [9.343, 5.62, 19.137], [7.224, 9.172, 19.157], [6.525, 6.343, 19.149], [5.792, 3.499, 19.173], [5.111, 12.731, 19.158], [4.389, 9.895, 19.158], [3.666, 7.053, 19.176], [2.259, 13.433, 19.157], [1.537, 10.604, 19.145], [0.817, 7.763, 19.162], [-1.284, 11.314, 19.138], [8.292, 7.407, 21.168], [7.569, 4.568, 21.168], [5.449, 8.117, 21.168], [4.726, 5.278, 21.168], [11.135, 6.697, 21.168], [3.33, 11.666, 21.168], [2.606, 8.827, 21.168], [9.015, 10.247, 21.168], [0.487, 12.376, 21.168], [-0.237, 9.537, 21.168], [6.172, 10.956, 21.168], [4.053, 14.506, 21.168], [10.075, 8.472, 23.218], [9.352, 5.632, 23.218], [7.232, 9.182, 23.218], [6.509, 6.342, 23.218], [5.786, 3.503, 23.218], [5.113, 12.731, 23.218], [4.389, 9.892, 23.218], [3.666, 7.052, 23.218], [2.27, 13.441, 23.218], [1.546, 10.602, 23.218], [0.823, 7.762, 23.218], [-1.296, 11.311, 23.218]]}, "notes_on_the_results": {"warnings": ["The ceramic's top, from which the height is taken, is at its highest Li, and 0.24 Å above the bare face's. Of the atoms in its outer 1 Å, 5 of 10 Li have risen by 0.12 to 0.26 Å, 5 of 15 O have risen by 0.10 to 0.17 Å and 2 of 5 C have risen by 0.11 to 0.13 Å. The rest have kept their heights within 0.1 Å."]}, "run_times": ["search of a film's placings with PET-MAD (168 atoms): 76 s on 16 vCPUs (Intel Xeon).", "r²SCAN+rVV10 relaxation of a slab, 5 runs (48 to 168 atoms): 44 to 334 s each on 16 vCPUs (AMD EPYC, Intel Xeon).", "r²SCAN+rVV10 levels of a slab (168 atoms): 121 s on 16 vCPUs (Intel Xeon)."]}